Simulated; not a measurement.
{"formula": "Na5Pr4Si4O16F", "space_group": "I-4", "property": "band gap under pressure", "method": {"name": "r²SCAN, from cells of slightly less and more volume with the shape and atoms relaxed, at 0 K", "program": "our DFT code", "known_error": "In our tests of r²SCAN on nine mostly stiff crystals without moments, the gap's dE/d ln V was on average 1.0 eV from the measured one and its dE/dP 7 meV per GPa, though a soft crystal's error per GPa can be many times that; none of those tests used our PAW files with 4f in the core."}, "notes": ["With 4f held in the core, the band edges are those of the other electrons, and the real crystal may have a 4f level between them.", "The remaining notes are on the crystal's structure and ground state.", "Pr is calculated as trivalent, with its 4f electrons held in the core, so their moment and levels are left out. Its PAW file is pslibrary's, regenerated with an added f projector that was set by agreement with VASP.", "Pr's filled 4f level can really lie above the anions' bands, and narrow the gap greatly.", "The gap in r²SCAN is usually too narrow, unless a real 4f level lies inside it."], "structure": {"cell": {"a": 12.019, "c": 5.495}, "sites": [["Na", "2a", 0, 0, 0], ["Na", "8g", 0.0885, 0.3947, 0.4839], ["Pr", "8g", 0.1177, 0.8155, 0.48], ["Si", "8g", 0.1008, 0.2478, 0.991], ["O", "8g", 0.0371, 0.2183, 0.7378], ["O", "8g", 0.0452, 0.1832, 0.22], ["O", "8g", 0.1052, 0.3825, 0.0333], ["O", "8g", 0.2018, 0.7715, 0.0493], ["F", "2b", 0, 0, 0.5]], "relaxed_in": "r²SCAN", "starting_structure": "a calculated one from the Materials Project"}, "values": {"gap_slope_with_pressure_meV_per_GPa": 65.0, "gap_slope_with_log_volume_eV": -6.27, "least_direct_gap_slope_with_log_volume_eV": -6.17, "hydrostatic_bulk_modulus_GPa": 96.5}, "ground_state": {"method": "r²SCAN", "program": "our DFT code", "energy_above_hull_meV_per_atom": 0, "band_gap_eV": 5.27, "magnetic_order_without_4f_moments": "none"}, "notes_on_the_results": {"notes": ["With 2% less and more volume (steps of 0.02 in ln V), and the shape and atoms relaxed, the pressure changes by +2.00 and −1.86 GPa, which is a bulk modulus of 96.5 GPa. Each 1% of volume changes a by 0.33% and c by 0.35%.", "The r²SCAN gap changes by +127 meV when squeezed and by −123 meV when stretched, so dE/d ln V is −6.27 eV and dE/dP is 65.0 meV per GPa.", "The least direct gap changes by +125 meV when squeezed and by −122 meV when stretched, so its dE/d ln V is −6.17 eV and its dE/dP is 63.9 meV per GPa."]}, "run_times": {"this_property": ["Our DFT code, r²SCAN relaxation in a fixed cell, 7 runs (30 atoms, 160 k-points): from 21 s (2 steps) to 57 s (5 steps) on 16 vCPUs (AMD EPYC), summing to 4.6 min.", "Our DFT code, r²SCAN single point with band energies, 3 runs (30 atoms, 24 k-points, bands at 18 k-points): 12 to 14 s each on 16 vCPUs (AMD EPYC), summing to 39 s.", "Together these used 84 vCPU-minutes."]}}